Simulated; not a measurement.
{"formula": "InGaO2", "space_group": "R-3m", "property": "relaxed structure and formation energy", "method": {"name": "r²SCAN", "program": "dft", "known_error": "On oxides and halides in our tests, it missed measured formation enthalpies by 0.07 eV per atom and volumes by 1% on average. Its competing phases and elements may have used one too. Put on one zero, their energies agreed within 0.13 meV per atom in nine of ten, but about one magnetic run in fifty ended in another state."}, "notes": ["A learned potential took the relaxation's first steps, and DFT finished it. No distortion of lower symmetry was looked for, except any that an order of spins or orbitals brings, so the crystal may be unstable against one.", "The hull is built from a list of measured and predicted phases of these elements, in the same method. Most of those were relaxed by a learned potential and then loosely by DFT, which in a few left the potential's cell as it was.", "The formation energy is relative to tetragonal In, α-Ga and O₂ molecules.", "Our list of phases has no other structure of this formula, so none was compared."], "caution": "Some of these results are doubtful; see the notes after them.", "values": {"formation_energy_eV_per_atom": -1.642, "energy_above_hull_meV_per_atom": 49, "cohesive_energy_eV_per_atom": 4.37, "band_gap_eV": 0.0, "states_at_fermi_level_per_eV_per_atom": 0.017, "unenhanced_sommerfeld_coefficient_mJ_per_K2_per_mol_of_atoms": 0.04, "density_g_per_cm3": 7.12, "volume_Å3_per_atom": 12.63, "magnetic_order": "none", "dimensions_of_bonding": 3, "is_polar": false, "nearest_neighbours_Å": {"Ga–O": 2.0, "In–O": 2.26}, "neighbours": {"In": "2 O at 2.26 Å (180° apart) and 6 In at 2.99 Å", "Ga": "6 O at 2.00 Å [GaO₆ octahedron, angles 83 to 97°]", "O": "3 Ga at 2.00 Å and 1 In at 2.26 Å"}, "shortest_distances_of_other_pairs_Å": {"Ga–Ga": 2.99, "In–Ga": 3.69}, "lowest_mixture_of_other_formulas": [{"formula": "Ga2O3", "space_group": "C2/m", "share_of_atoms": 0.625, "formation_energy_eV_per_atom": -2.087, "structure_is_from": "the Materials Project"}, {"formula": "InO", "space_group": "I4/mmm", "share_of_atoms": 0.25, "formation_energy_eV_per_atom": -1.547, "structure_is_from": "Alexandria"}, {"formula": "In", "share_of_atoms": 0.125}], "energy_above_that_mixture_meV_per_atom": 49}, "structure": {"cell": {"a": 2.988, "c": 19.594}, "sites": [["In", "3a", 0, 0, 0], ["Ga", "3b", 0, 0, 0.5], ["O", "6c", 0, 0, 0.1151]], "relaxed_in": "r²SCAN", "before_relaxation": {"source": "a calculated one from the Alexandria database", "space_group": "R-3m", "cell": {"a": 3.003, "c": 19.696}, "sites": [["In", "3a", 0, 0, 0], ["Ga", "3b", 0, 0, 0.5], ["O", "6c", 0, 0, 0.1148]]}}, "notes_on_the_results": {"notes": ["The states at the Fermi level are averaged over about 0.1 eV. The mesh of k-points doesn't resolve so few, so they and the Sommerfeld coefficient are only rough.", "Through its 6 O, Ga shares edges with 6 Ga. That count leaves out In.", "No moments survive from a start with parallel spins.", "It has no gap, as the valence and conduction bands overlap, by at least 0.20 eV.", "Its bands, in r²SCAN, touch or overlap only slightly, and that functional can close a real gap."]}, "run_times": {"relaxation_and_ground_state": ["The learned potential PET-MAD, first guess at the structure, which DFT may not use (4 atoms): 14 s on 4 vCPUs (AMD EPYC).", "r²SCAN single point, 4 runs (4 atoms): from 4 s (256 k-points, spin-polarised) to 7 s (338 k-points, spin-polarised, light settings) on 4 vCPUs, summing to 22 s.", "r²SCAN relaxation, 2 runs (4 atoms): 5 s (800 k-points, 5 steps) and 6 s (432 k-points, 6 steps) on 4 vCPUs (AMD EPYC).", "r²SCAN single point with band energies, 4 runs (4 atoms, 512 k-points): from 6 s (bands at 20 k-points) to 21 s (bands at 1,586 k-points) on 4 vCPUs, summing to 40 s.", "Together these used 5.8 vCPU-minutes."]}}